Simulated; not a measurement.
{"formula": "ScZrIn6", "space_group": "P4/mmm", "property": "plasma frequency and Fermi velocity", "method": {"name": "r²SCAN", "program": "The DFT code and BoltzTraP2 26.3.1", "known_error": "In our tests on 28 metals, its plasma frequencies missed the measured ones by 13% in the median and were mostly too high, most of all in the magnets Fe and FeSn, at 1.7 and 2.6 times the measured."}, "notes": ["BoltzTraP2 interpolated the bands from 126 irreducible k-points. The sums over the Fermi surface are at 300 K, without spin–orbit coupling. The plasma frequency is Drude's, unscreened. All electrons are taken to have one mean free path λ, which isn't calculated. Correlations that make electrons heavier are left out."], "structure": {"cell": {"a": 4.48, "c": 8.962}, "sites": [["Sc", "1a", 0, 0, 0], ["Zr", "1b", 0, 0, 0.5], ["In", "1c", 0.5, 0.5, 0], ["In", "1d", 0.5, 0.5, 0.5], ["In", "4i", 0, 0.5, 0.2489]], "relaxed_in": "r²SCAN", "starting_structure": "a calculated one from the Alexandria database"}, "values": {"plasma_frequency_eV": 4.86, "rms_fermi_velocity_1e5_m_per_s": 7.59, "resistivity_times_mean_free_path_1e-16_ohm_m2": 17.9, "lowest_plasma_frequency_eV": 4.73, "highest_plasma_frequency_eV": 5.11, "resistivity_times_mean_free_path_along_best_axis_1e-16_ohm_m2": 17.6, "resistivity_times_mean_free_path_along_worst_axis_1e-16_ohm_m2": 18.5}, "ground_state": {"method": "r²SCAN", "program": "dft", "energy_above_hull_meV_per_atom": 20, "magnetic_order": "none"}, "notes_on_the_results": {"notes": ["The plasma frequency is 4.73 eV in the ab plane and 5.11 along c, with a root mean square of 4.86. On their own k-mesh, these sums have 0.35 states per eV and atom at the Fermi level.", "The resistivity times λ is 17.6 × 10⁻¹⁶ Ω m² in the ab plane and 18.5 along c, with a harmonic mean of 17.9."]}, "run_times": {"this_property": ["r²SCAN single point with band energies, 2 runs (8 atoms, 216 k-points): 13 s (bands at 56 k-points) and 19 s (bands at 126 k-points) on 4 vCPUs (AMD EPYC).", "r²SCAN single point with band energies (8 atoms, 216 k-points, bands at 320 k-points): 10 s on 16 vCPUs (AMD EPYC).", "BoltzTraP2, band interpolation and Boltzmann transport, 2 runs (8 atoms, 5 bands): 7 s (56 irreducible k-points) and 9 s (126 irreducible k-points) on 4 vCPUs (AMD EPYC).", "Together these used 5.9 vCPU-minutes."]}}